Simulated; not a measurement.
{"formula": "Sr3Ir2In2", "space_group": "Pbcm", "property": "orbital make-up of the electronic states", "method": {"name": "r²SCAN, with Löwdin's projections of the states", "program": "our DFT code", "known_error": "In our tests on 61 crystals, our DFT code and VASP agreed within 0.05 eV on a centre and 1 point on a share nine times in ten, but another choice of orbitals often changes a share by 10 to 60% of itself, and typically moves a centre by 0.1 eV, or by 0.3 for an early metal's d and 0.7 for a metal's p."}, "notes": ["Our DFT code projects the states on free atoms' orbitals, made orthogonal by Löwdin's method, and our own script averages over energy, so counts and shares are approximate.", "A shell's centre is the mean energy of the middle 80% of its filled states, over all its element's atoms, and its marks are the means around their 10% and 90% points. Its count includes its share of the bonds, so a formally empty shell has one too.", "Energies are from the Fermi level, and states are counted down to −12 eV, or −17 for In 5s and In 5p. A shell may have gaps between its marks, so its centre is a mean and needn't be a level. Weight in a distant band can pull a mark far out, and the centre too.", "Densities of states are of both spins, and are converged to about 5%, except beside narrow peaks and in dips. Those at the Fermi level are averaged over about 0.1 eV, so beside a steep edge they take in its tail.", "The rest of the states lies in shells that aren't named, such as most elements' outer s, or in no orbital, as between the atoms. Most metals' empty p shells aren't projected on, so their neighbours' counts and shares take in part of that weight.", "The empty d shell of Sr is projected on for the shares, and not for the counts.", "The d shell of Sr is wide enough to take in part of the neighbours' states, so its weight at the Fermi level can be too high.", "These states are calculated without spin–orbit coupling, which would split In 5p and Ir 5d."], "structure": {"cell": {"a": 6.189, "b": 8.397, "c": 14.712}, "sites": [["Sr", "4d", 0.1231, 0.2509, 0.25], ["Sr", "8e", 0.3508, 0.6011, 0.0924], ["Ir", "8e", 0.1416, 0.5302, 0.5929], ["In", "4c", 0.1089, 0.25, 0], ["In", "4d", 0.3485, 0.9054, 0.25]], "relaxed_in": "r²SCAN", "starting_structure": "a calculated one from the Alexandria database"}, "values": {"filled_shells": {"Ir 5d": {"electrons_per_atom": 8.5, "centre_eV": -1.78, "lower_mark_eV": -2.9, "upper_mark_eV": -0.9}, "In 5s": {"electrons_per_atom": 1.5, "centre_eV": -5.66, "lower_mark_eV": -6.9, "upper_mark_eV": -2.1}, "In 5p": {"electrons_per_atom": 2.5, "centre_eV": -2.06, "lower_mark_eV": -3.7, "upper_mark_eV": -0.3}}, "states_at_the_fermi_level_per_eV_per_atom": 0.39, "mean_states_per_eV_per_atom_in_ranges_from_the_fermi_level": {"−1.5 to 0 eV": 0.8, "−0.3 to 0 eV": 0.52, "0 to 0.3 eV": 0.58, "0 to 1.5 eV": 0.55}, "shares_at_the_fermi_level_percent": {"In 5p": 38, "Sr 4d": 26, "Ir 5d": 24, "In 5s": 2, "the rest": 10}, "states_at_the_fermi_level_per_eV_per_atom_of_its_element": {"Sr 4d": 0.23, "Ir 5d": 0.33, "In 5s": 0.028, "In 5p": 0.51}}, "ground_state": {"method": "r²SCAN", "program": "our DFT code", "energy_above_hull_meV_per_atom": 44, "magnetic_order": "none"}, "notes_on_the_results": {"notes": ["Within 1.5 eV of the Fermi level the density of states, per eV and atom and averaged over about 0.1 eV, is highest (2.30) at the lower end of that range. Within 1.5 eV of the Fermi level it is lowest (0.38) at +0.60 eV."]}, "run_times": {"this_property": ["Our DFT code, r²SCAN single point with density of states, 2 runs (28 atoms, 90 k-points, 440-point k-mesh for the density of states): 4.0 to 5.1 min each on 16 vCPUs (Intel Xeon).", "Of these, the runs added for the analysis of the shells (methods run: r²SCAN) used 63 vCPU-minutes.", "Of these, the runs added for the analysis of the Fermi level (methods run: r²SCAN) used 82 vCPU-minutes.", "A calculation may also rest on runs that weren't added for it."]}}